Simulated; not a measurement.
{"formula": "SrCuScSe3", "space_group": "Cmcm", "property": "relaxed structure and formation energy", "method": {"name": "r²SCAN", "program": "dft", "known_error": "On compounds other than oxides and halides in our tests, it missed measured formation enthalpies by 0.06 eV per atom and volumes by 1.6% on average. Its competing phases and elements may have used any of our builds. Put on one zero, their energies agreed within 0.13 meV per atom in nine of ten, but about one magnetic run in fifty ended in another state."}, "notes": ["A learned potential took the relaxation's first steps, and DFT finished it. No distortion of lower symmetry was looked for, except any that an order of spins or orbitals brings, so the crystal may be unstable against one.", "The hull is built from a list of measured and predicted phases of these elements, in the same method. Most of those were relaxed by a learned potential and then loosely by DFT, which in a few left the potential's cell as it was.", "In our tests the cohesive energies of 22 transition metals missed by 0.4 eV per atom on average, and a compound carries its elements' errors in proportion.", "A label such as Se1 counts that element's sites, in the structure's order.", "Our list of phases has no other structure of this formula, so none was compared.", "r²SCAN puts Cu's and Ag's filled d levels too high, so such a compound's gap is typically 0.6 to 1.1 eV too narrow, and can close."], "values": {"formation_energy_eV_per_atom": -1.692, "energy_above_hull_meV_per_atom": 0, "cohesive_energy_eV_per_atom": 4.58, "band_gap_eV": 0.94, "gap_is_direct": false, "least_direct_gap_eV": 1.16, "density_g_per_cm3": 5.27, "volume_Å3_per_atom": 22.73, "magnetic_order": "none", "dimensions_of_bonding": 3, "is_polar": false, "nearest_neighbours_Å": {"Cu–Se": 2.41, "Sc–Se": 2.74, "Sr–Se": 3.1}, "neighbours": {"Sr": "8 Se (2 at 3.10, 4 at 3.19 and 2 at 3.50 Å)", "Cu": "4 Se (2 at 2.41 and 2 at 2.44 Å) and 4 Sc at 3.26 Å [CuSe₄ tetrahedron]", "Sc": "6 Se (2 at 2.74 and 4 at 2.75 Å) and 4 Cu at 3.26 Å [ScSe₆ octahedron]", "Se1": "2 Cu at 2.44 Å (110° apart), 2 Sc at 2.74 Å and 2 Sr at 3.10 Å", "Se2": "1 Cu at 2.41 Å, 2 Sc at 2.75 Å and 3 Sr (2 at 3.19 and 1 at 3.50 Å)"}, "shortest_distances_of_other_pairs_Å": {"Sr–Cu": 3.55, "Sr–Sr": 3.99, "Cu–Cu": 3.99, "Sc–Sc": 3.99}, "lowest_mixture_of_other_formulas": [{"formula": "SrSc2Se4", "space_group": "Pnma", "share_of_atoms": 0.583, "formation_energy_eV_per_atom": -2.106, "structure_is_by_analogy": true}, {"formula": "Cu3Se2", "space_group": "P-42_1m", "share_of_atoms": 0.208, "formation_energy_eV_per_atom": -0.191, "structure_is_from": "the Materials Project"}, {"formula": "SrSe", "space_group": "Fm-3m", "share_of_atoms": 0.167, "formation_energy_eV_per_atom": -2.376, "structure_is_from": "the Materials Project"}, {"formula": "Cu", "share_of_atoms": 0.042}], "energy_above_that_mixture_meV_per_atom": -28}, "structure": {"cell": {"a": 3.987, "b": 13.435, "c": 10.186}, "sites": [["Sr", "4c", 0, 0.2484, 0.25], ["Cu", "4c", 0, 0.5296, 0.25], ["Sc", "4a", 0, 0, 0], ["Se", "4c", 0, 0.9249, 0.25], ["Se", "8f", 0, 0.3659, 0.5572]], "relaxed_in": "r²SCAN", "before_relaxation": {"source": "a calculated one from the Open Quantum Materials Database", "space_group": "Pnma", "cell": {"a": 10.25, "b": 4.004, "c": 13.375}, "sites": [["Sr", "4c", 0.2375, 0.25, 0.0035], ["Cu", "4c", 0.2583, 0.25, 0.7215], ["Sc", "4c", 0.4862, 0.25, 0.2476], ["Se", "4c", 0.0679, 0.25, 0.6131], ["Se", "4c", 0.2383, 0.25, 0.3273], ["Se", "4c", 0.454, 0.25, 0.6172]]}}, "notes_on_the_results": {"notes": ["The crystal's relaxation began in space group Pnma with 24 atoms in the primitive cell, and ended within 0.03 Å of the higher symmetry of space group Cmcm.", "Through its 8 Se, Sr shares faces with 2 Sr, edges with 4 Sr, 3 Cu and 6 Sc, and corners with 4 Cu and 4 Sc. Through its 4 Se, Cu shares edges with 3 Sr and 4 Sc, and corners with 4 Sr and 2 Cu (Cu–Se–Cu 110°). Through its 6 Se, Sc shares edges with 6 Sr, 4 Cu and 2 Sc, and corners with 4 Sr and 2 Sc (Sc–Se–Sc 137°).", "The formation energy is relative to fcc Sr (ferromagnetic in r²SCAN, unlike the real metal; the moments lower that metal by about 8 meV per Sr atom), fcc Cu, hcp Sc (ferromagnetic in r²SCAN, unlike the real metal; the moments lower that metal by about 40 meV per Sc atom) and trigonal Se.", "No moments survive from a start with parallel spins.", "The band gap is indirect, from Γ to the zone-boundary point k = (0, 1, 0). The least direct gap lies at the zone-boundary point k = (0, 1, 0). Here k is in the reciprocal axes of the conventional cell."]}, "run_times": {"relaxation_and_ground_state": ["The learned potential PET-MAD, first guess at the structure, which DFT may not use (24 atoms): 12 s on 4 vCPUs (AMD EPYC).", "r²SCAN single point, 4 runs: from 14 s (12 atoms, 48 k-points, spin-polarised) to 25 s (24 atoms, 20 k-points, spin-polarised) on 4 vCPUs (AMD EPYC), summing to 74 s.", "r²SCAN single point (24 atoms, 96 k-points): 18 s on 16 vCPUs (AMD EPYC).", "r²SCAN relaxation, 4 runs: from 8 s (12 atoms, 80 k-points, 2 steps) to 18 s (24 atoms, 40 k-points, 3 steps) on 16 vCPUs (AMD EPYC), summing to 61 s.", "r²SCAN single point with band energies (12 atoms, 96 k-points, bands at 99 k-points): 14 s on 16 vCPUs (AMD EPYC).", "r²SCAN single point with band energies (12 atoms, 96 k-points, bands at 8 k-points): 11 s on 4 vCPUs (AMD EPYC).", "Together these used 31 vCPU-minutes."]}}